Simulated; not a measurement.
{"material": "amorphous Si₈₀Al₂₀ oxynitride with 73% N", "family": "silicate glasses and oxynitrides", "design": {"base": "Si", "second": "Al", "second_percent": 20, "third": null, "third_percent": 0, "fourth": null, "fourth_percent": 0, "nitrogen": 73}, "nominal_atomic_percent": {"Al": 8.36, "N": 42.48, "O": 15.71, "Si": 33.45}, "method": "The learned potential PET-MAD-S 1.6 cooled 6 melts of about 100 atoms (starting temperature 4000 to 4300 K) at 88 to 94 K/ps, with its pressure corrected to DFT's, to 45% of their starting temperature, and then to 300 K in a few ps. r²SCAN+rVV10 then relaxed each glass's atoms and volume at 0 K. Springs kept the hot anions from pairing. So fast a quench leaves more disorder than a real glass has, and the composition may really crystallise or unmix. VASP then calculated the cells in r²SCAN+rVV10 at one k-point, without spin. A cell counts as relaxed if no force is over 0.15 eV/Å. A learned potential proposes how the ions follow a strain or a field, and directions in which it slides are pinned. That can leave one cell's modulus a fifth too high. The moduli are Voigt's averages, an upper bound. Neighbours are counted within 1.32 times the cation's usual distance to its three nearest anions, and their means are over the cations. The mean bond length averages each kind of bond's median. The formation energy is from the elements' crystals and molecules, whose runs had their own cutoff and k-meshes, with no correction. The electrons' responses are plain r²SCAN's. The spectrum is of independent electrons on a finer mesh, with the empty bands raised by HSE06's shift. Tauc's line is fitted where α is 30,000 to 200,000 per cm, and no gap is given where it ends well below the cells' lowest transitions. The index is at 633 nm, from ε∞ in a finite field, with that spectrum's dispersion.", "check_against_measurements": {"summary": "Against measurements on dense films and bulk glasses of oxides and oxynitrides, this method's mean error, and its root-mean-square error in a change, were: density 1% low and 5% (45 cases); Young's modulus 18% low and 21% (29 cases); index 1% high and 3% (34 cases); dielectric constant κ 3% low and 37% (76 cases); Tauc gap 13% low and 23% (31 cases, and 1 with no value). Over amorphous materials of all sorts, they were 1% high and 2% for 50 bond lengths, and 1% high and 13% for 53 coordination numbers. No formation energy or thermal conductivity was compared.", "properties": {"density": {"bar": "met", "least_change_taken_as_resolved": "12%"}, "Young's modulus": {"bar": "missed, with an error in a change of 21% (23% among films), against a bar of 11% and 64% for predicting no change", "least_change_taken_as_resolved": "26%"}, "refractive index": {"bar": "missed, with an error in a change of 4.1% among films, against a bar of 3.5% and 19% for predicting no change", "least_change_taken_as_resolved": "7%"}, "dielectric constant κ": {"bar": "missed, with an error in a change of 37% (45% among films), against a bar of 15% and 90% for predicting no change", "least_change_taken_as_resolved": "45%"}, "Tauc gap": {"bar": "missed, with an error in a change of 23%, against a bar of 9% and 39% for predicting no change", "least_change_taken_as_resolved": "26%"}, "mean bond length": {"bar": "missed, with an error in a change of 2.7% among films, against a bar of 2% and 22% for predicting no change", "least_change_taken_as_resolved": "4%"}, "mean coordination number": {"bar": "missed, with an error in a change of 13% (15% among films), against a bar of 10% and 69% for predicting no change", "least_change_taken_as_resolved": "17%"}}}, "density_g_per_cm3": {"mean": 2.945, "standard_error": 0.032, "cells": 6}, "youngs_modulus_gpa": {"mean": 215.847, "standard_error": 6.823, "cells": 6}, "refractive_index": {"mean": 1.917, "standard_error": 0.012, "cells": 4}, "static_dielectric_constant": {"mean": 7.835, "standard_error": 0.199, "cells": 4}, "tauc_gap_ev": {"mean": 4.9, "standard_error": 0.016, "cells": 4}, "mean_coordination": {"mean": 4.088, "standard_error": 0.01, "cells": 6}, "mean_bond_length_angstrom": {"mean": 1.751, "standard_error": 0.003, "cells": 6}, "formation_energy_ev_per_atom": {"mean": -1.571, "standard_error": 0.013, "cells": 6}, "reuss_lower_bound_on_youngs_modulus_gpa": 210.742, "neighbours": {"Al": {"N": {"number": 3.2, "median_distance_angstrom": 1.885}, "O": {"number": 1.18, "median_distance_angstrom": 1.872}}, "N": {"Al": {"number": 0.63, "median_distance_angstrom": 1.885}, "Si": {"number": 2.5, "median_distance_angstrom": 1.73}}, "O": {"Al": {"number": 0.628, "median_distance_angstrom": 1.872}, "Si": {"number": 1.787, "median_distance_angstrom": 1.657}}, "Si": {"N": {"number": 3.175, "median_distance_angstrom": 1.73}, "O": {"number": 0.84, "median_distance_angstrom": 1.657}}}, "spectrum": {"note": "Near and below the gap it includes the defect states that so fast a quench leaves.", "photon_energy_ev": [3.9, 4.4, 4.9, 5.4, 5.9, 6.4, 6.9, 7.4, 7.9], "epsilon_2": [0.002, 0.009, 0.039, 0.17, 0.375, 0.757, 1.248, 1.838, 2.32]}, "notes_on_the_results": {"remarks": ["HSE06's highest filled and lowest empty levels at Γ, which may be a defect's, lie 4.62, 4.12, 3.96, 4.17 eV apart in the cells. It puts the six levels on each side of the gap 0.92 eV further apart, on average, than r²SCAN does.", "Tauc's line is fitted to the cells' mean r²SCAN spectrum of independent electrons, raised by that much, where α is 30,000 to 200,000 cm⁻¹. α first reaches 10,000 cm⁻¹ at 5.15 eV and 100,000 cm⁻¹ at 6.40 eV.", "The cells' own indices are 1.907, 1.919, 1.948, 1.894, and those cells' mean density is 2.968 g/cm³."]}, "run_times": ["melt and quench on the learned potential PET-MAD-S 1.6 (with VASP's single points, to correct its pressure), 6 runs (98 to 103 atoms): 2,912 to 7,183 s each on 4 vCPUs (AMD EPYC, Intel Xeon).", "r²SCAN+rVV10 relaxation in VASP, 6 runs (98 to 103 atoms): 190 to 363 s each on 16 vCPUs (AMD EPYC, Intel Xeon).", "r²SCAN response to a field in VASP, 4 runs (98 to 103 atoms): 586 to 820 s each on 16 vCPUs (AMD EPYC, Intel Xeon).", "r²SCAN+rVV10 force constants in VASP, 4 runs (98 to 103 atoms): 353 to 515 s each on 16 vCPUs (AMD EPYC, Intel Xeon).", "r²SCAN+rVV10 elastic constants in VASP, 6 runs (98 to 103 atoms): 376 to 889 s each on 16 vCPUs (AMD EPYC).", "HSE06 levels in VASP, 4 runs (98 to 103 atoms): 113 to 161 s each on 16 vCPUs (AMD EPYC).", "r²SCAN optical spectrum in VASP, 4 runs (98 to 103 atoms): 406 to 775 s each on 16 vCPUs (AMD EPYC, Intel Xeon)."]}